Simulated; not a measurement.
{"property": "energy of a planar fault", "host": "ZnS", "host_structure": "zinc-blende", "fault": "intrinsic stacking fault on (1 1 1)", "condition": "+3% of normal strain", "series": ["The intrinsic stacking fault on (1 1 1) in zinc-blende ZnS, by normal strain"], "definition": "The energy is the excess over the perfect crystal, for each unit of the fault's area. The strain lies along the normal, with the plane's lattice held. Every functional's energy is at r²SCAN's constant normal stress, and counts the work done against that, which is most of the strain's effect, so their agreement on it says little.", "method": "r²SCAN, with plane waves and PAW, in a periodic cell of 28 atoms with no vacuum, and one fault in its 45 Å. The stacking defines the structure, so none was searched for. The atoms and the cell relaxed along the normal, keeping the threefold symmetry. The plane waves faded out smoothly about a cutoff of 360 eV, with Gaussian smearing of 0.01 eV, and energies are taken to zero width. It was relaxed on 7×7×1 k-points, and its energy is on 12×12×1. The DFT code's search for lower electronic states ran on each final structure, and included magnetic ones. HSE06, PBEsol and LDA repeated it as single points on r²SCAN's structures, at 300, 300 and 300 eV. The structures were scaled by 0.994 for PBEsol and 0.983 for LDA, which brings the pure host to that functional's own volume. HSE06 took the coarser mesh, and its energies add r²SCAN's change from that to the finer one. TASK gave band edges alone. There is no spin–orbit coupling, and no vibration or temperature. Neighbours are listed out to 2.85 Å, or to 1.22 times the nearest one's distance if that is more.", "known_errors": "Against measured intrinsic, I2 and single Shockley faults in 20 semiconductors, the median error was 10% (6 mJ/m²) in r²SCAN, 11% in HSE06, 18% in PBEsol and 29% in LDA. r²SCAN missed by a factor of 1.7 to 4.6 in ZnO, where it was low, and in GaN, InN, BeO, ZnS and ZnSe, where it was high. Other stackings' energies weren't checked. Cells half as long again moved 14 faults' energies by 1.2 mJ/m² (0.5%) on average, and at most by 9 (2.5%). The effect of strain or of carriers hasn't been checked against measurements.", "fault_energy_mJ_per_m2": {"r2SCAN": 6.2, "HSE06": 2.1, "PBEsol": 7.0, "LDA": 9.5}, "agreement": "The methods agree on the sign. They span 7.4, or 119% of their mean size.", "band_edges": {"about": "These are one-electron levels of the repeated cell, with no exciton. Each shift is from the perfect crystal's edge, aligned by the atoms' potentials midway between faults, and a narrowing over the gap means that the bands overlap. r²SCAN looked for the edges at the crystal's valleys and along lines of the plane's zone, and the other functionals took its best k-points, which are in the cell's first two reciprocal vectors. A share is a level's within 4 Å of a fault's middle, where 21% of the atoms lie. A level that the fault binds weakly or repels depends on the faults' spacing, and on the field that their steps of potential leave between them. A shift away from the gap comes from the repetition, and a lone fault has none. Against 12 measured falls of an exciton's energy at stacking faults, HSE06's narrowing had a median error of 23% (0.03 eV). It was within 15% for six of seven faults in 4H-SiC and 78% too large for the (4,1) fault, and 31 to 52% too small in GaN, ZnO and GaAs. Other boundaries' levels weren't checked. Cells half as long again moved five narrowings by 0.02 eV (14%) on average, and more than doubled 3C-SiC's, which is polar.", "HSE06": {"perfect_gap_eV": 3.163, "narrowing_eV": -0.003, "last_filled_level": {"shift_eV": 0.004, "share_near_a_fault": 0.29, "k_in_the_plane": [0.0, 0.0]}, "first_empty_level": {"shift_eV": 0.008, "share_near_a_fault": 0.19, "k_in_the_plane": [0.0, 0.0]}}, "r2SCAN": {"perfect_gap_eV": 2.502, "narrowing_eV": -0.005, "last_filled_level": {"shift_eV": 0.003, "share_near_a_fault": 0.27, "k_in_the_plane": [0.0, 0.0]}, "first_empty_level": {"shift_eV": 0.008, "share_near_a_fault": 0.19, "k_in_the_plane": [0.0, 0.0]}}, "TASK": {"perfect_gap_eV": 3.682, "narrowing_eV": -0.006, "last_filled_level": {"shift_eV": 0.003, "share_near_a_fault": 0.26, "k_in_the_plane": [0.0, 0.0]}, "first_empty_level": {"shift_eV": 0.01, "share_near_a_fault": 0.17, "k_in_the_plane": [0.0, 0.0]}}, "agreement_on_the_narrowing": "Every method is within 0.01 of zero."}, "rise_in_an_electron's_potential_energy_across_the_fault_towards_the_cation_face_eV": {"r2SCAN": 0.017, "HSE06": 0.024, "PBEsol": 0.012, "LDA": 0.004}, "at_the_fault_r2SCAN": {"energy_for_each_cell_of_the_plane_meV": 4.9, "area_of_that_cell_ang2": 12.58, "on_the_coarser_mesh_mJ_per_m2": 6.2, "expansion_along_the_normal_ang": 0.013, "layers_by_cubic_or_hexagonal_stacking": "cccccchhcccccc", "nearest_inequivalent_atoms": [{"element": "S", "height_ang": -3.63, "stacking": "cubic", "neighbours_ang": "3 Zn at 2.353, 1 Zn at 2.375", "bader_charge_e": -0.98}, {"element": "Zn", "height_ang": -2.8, "stacking": "hexagonal", "neighbours_ang": "3 S at 2.353, 1 S at 2.379", "bader_charge_e": 0.97}, {"element": "S", "height_ang": -0.42, "stacking": "hexagonal", "neighbours_ang": "3 Zn at 2.353, 1 Zn at 2.379", "bader_charge_e": -0.98}, {"element": "Zn", "height_ang": 0.42, "stacking": "hexagonal", "neighbours_ang": "3 S at 2.353, 1 S at 2.378", "bader_charge_e": 0.98}, {"element": "S", "height_ang": 2.8, "stacking": "hexagonal", "neighbours_ang": "3 Zn at 2.352, 1 Zn at 2.378", "bader_charge_e": -0.97}, {"element": "Zn", "height_ang": 3.63, "stacking": "cubic", "neighbours_ang": "3 S at 2.352, 1 S at 2.375", "bader_charge_e": 0.98}]}, "perfect_crystal_r2SCAN": {"space_group": "F-43m (216)", "unstrained_cell_to_which_the_indices_refer": {"a_ang": 5.39, "b_ang": 5.39, "c_ang": 5.39, "alpha": 90.0, "beta": 90.0, "gamma": 90.0}, "bulk_modulus_at_fixed_shape_and_sites_GPa": 79, "unstrained_gap_eV": 2.71, "stress_xx_yy_zz_GPa_tension_positive": [1.2, 1.2, 4.1], "atoms": [{"element": "S", "neighbours_ang": "3 Zn at 2.352, 1 Zn at 2.375", "bader_charge_e": -0.97}, {"element": "Zn", "neighbours_ang": "3 S at 2.352, 1 S at 2.375", "bader_charge_e": 0.97}]}, "structure_r2SCAN": {"space_group": "P3m1 (156)", "cell_ang": [[3.812, 0.0, 0.0], [1.906, 3.301, 0.0], [0.0, 0.0, 44.889]], "atoms_ang": ["Zn 0.000 0.000 -0.007", "S 0.000 0.000 2.369", "Zn 3.812 2.201 3.199", "S 3.812 2.201 5.574", "Zn 1.906 1.100 6.404", "S 1.906 1.100 8.780", "Zn 0.000 0.000 9.610", "S 0.000 0.000 11.985", "Zn 3.812 2.201 12.815", "S 3.812 2.201 15.191", "Zn 1.906 1.100 16.021", "S 1.906 1.100 18.396", "Zn 0.000 0.000 19.229", "S 0.000 0.000 21.607", "Zn 1.906 1.100 22.441", "S 1.906 1.100 24.819", "Zn 0.000 0.000 25.650", "S 0.000 0.000 28.025", "Zn 3.812 2.201 28.855", "S 3.812 2.201 31.230", "Zn 1.906 1.100 32.060", "S 1.906 1.100 34.436", "Zn 0.000 0.000 35.266", "S 0.000 0.000 37.641", "Zn 3.812 2.201 38.471", "S 3.812 2.201 40.847", "Zn 1.906 1.100 41.677", "S 1.906 1.100 44.052"]}, "run_times": ["r²SCAN relaxation of the perfect crystal, in the DFT code (2 atoms): 7 s on 8 vCPUs (AMD EPYC).", "r²SCAN relaxation of a fault, with single points of it and of the perfect crystal, in the DFT code (28 atoms): 245 s on 16 vCPUs (Intel Xeon).", "HSE06 single points on r²SCAN's structures, in the DFT code (28 atoms): 179 s on 16 vCPUs (AMD EPYC).", "PBEsol search for the perfect crystal's volume, in the DFT code (2 atoms): 4 s on 8 vCPUs (AMD EPYC).", "PBEsol single points on r²SCAN's structures, in the DFT code (28 atoms): 86 s on 16 vCPUs (Intel Xeon).", "LDA search for the perfect crystal's volume, in the DFT code (2 atoms): 4 s on 8 vCPUs (AMD EPYC).", "LDA single points on r²SCAN's structures, in the DFT code (28 atoms): 80 s on 16 vCPUs (Intel Xeon).", "TASK single points on r²SCAN's structures, in the DFT code (28 atoms): 259 s on 16 vCPUs (Intel Xeon)."]}